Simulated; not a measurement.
{"formula": "ZnS2O7", "space_group": "P-1", "property": "orbital make-up of the electronic states", "method": {"name": "r²SCAN, with Löwdin's projections of the states", "program": "our DFT code", "known_error": "In our tests on 61 crystals, our DFT code and VASP agreed within 0.05 eV on a centre and 1 point on a share nine times in ten, but another choice of orbitals often changes a share by 10 to 60% of itself, and typically moves a centre by 0.1 eV, or by 0.3 for an early metal's d and 0.7 for a metal's p."}, "notes": ["Our DFT code projects the states on free atoms' orbitals, made orthogonal by Löwdin's method, and our own script averages over energy, so counts and shares are approximate.", "A shell's centre is the mean energy of the middle 80% of its filled states, over all its element's atoms, and its marks are the means around their 10% and 90% points. Its count includes its share of the bonds, so a formally empty shell has one too.", "In our tests against measurement (in arXiv:1505.05245 and arXiv:2007.11150), r²SCAN put the d states of Zn and Cd 1.6 to 3.2 eV too high.", "Energies are from the valence-band top, and states are counted down to −12 eV, or −17 for Zn 3d. A shell may have gaps between its marks, so its centre is a mean and needn't be a level. Weight in a distant band can pull a mark far out, and the centre too.", "The shares of the highest filled and the lowest empty state are means over any states that are degenerate with them. Those within 0.3 eV can differ, since a flatter band nearby can outweigh that state.", "The remaining notes are on the crystal's structure and ground state.", "The gap in r²SCAN is typically 20 to 30% too narrow, by our tests."], "caution": "Some of these results are doubtful; see the notes after them.", "structure": {"cell": {"a": 4.872, "b": 7.019, "c": 8.162, "alpha": 93.37, "beta": 94.23, "gamma": 107.41}, "sites": [["Zn", "1a", 0, 0, 0], ["Zn", "1h", 0.5, 0.5, 0.5], ["S", "2i", 0.0259, 0.6528, 0.2732], ["S", "2i", 0.3626, 0.7445, 0.8147], ["O", "2i", 0.0977, 0.8241, 0.1778], ["O", "2i", 0.1425, 0.8444, 0.8191], ["O", "2i", 0.1228, 0.3228, 0.5833], ["O", "2i", 0.2654, 0.5736, 0.3048], ["O", "2i", 0.2092, 0.5135, 0.8567], ["O", "2i", 0.4131, 0.1934, 0.0498], ["O", "2i", 0.4609, 0.7342, 0.6521]], "relaxed_in": "r²SCAN", "starting_structure": "a guess, made by putting other elements into another crystal's structure, and relaxing or resizing it with learned potentials"}, "values": {"filled_shells": {"Zn 3d": {"electrons_per_atom": 10.0, "centre_eV": -3.59, "lower_mark_eV": -5.2, "upper_mark_eV": -1.8}, "S 3p": {"electrons_per_atom": 1.3, "centre_eV": -6.46, "lower_mark_eV": -10.7, "upper_mark_eV": -2.9}, "O 2p": {"electrons_per_atom": 4.9, "centre_eV": -3.1, "lower_mark_eV": -7.4, "upper_mark_eV": -0.5}}, "shares_within_0.3_eV_of_the_valence_band_top_percent": {"O 2p": 93, "Zn 3d": 6, "the rest": 1}, "shares_within_0.3_eV_of_the_conduction_band_bottom_percent": {"O 2p": 12, "S 3p": 1, "the rest": 87}, "shares_of_the_highest_filled_state_percent": {"O 2p": 93, "Zn 3d": 6, "the rest": 1}, "shares_of_the_lowest_empty_state_percent": {"O 2p": 11, "S 3p": 1, "the rest": 89}}, "ground_state": {"method": "r²SCAN", "program": "our DFT code", "energy_above_hull_meV_per_atom": 0, "magnetic_order": "none"}, "notes_on_the_results": {"notes": ["What a shell has below the lowest energy that is counted, as in the 2s bands of N, O and F, is left out, so its count can be short. That limit may run through a band here, so the marks and centres of S 3p may depend on it.", "The rest of the states lies in shells that aren't named, such as most elements' outer s, or in no orbital, as between the atoms. At the conduction-band bottom it is so large that the named shells are a poor description. Most metals' empty p shells aren't projected on, so their neighbours' counts and shares take in part of that weight."]}, "run_times": {"this_property": ["Our DFT code, r²SCAN single point with density of states (20 atoms, 72 k-points, 756-point k-mesh for the density of states): 41 s on 16 vCPUs (AMD EPYC)."]}}